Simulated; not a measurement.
{"title": "The residual resistivity of CuAl2 (θ phase) with Ga on sites of Al, 24.8 for each 100 of all its sites, which is 37% of its Al sites", "composition, at.%": {"Cu": 33.3, "Al": 41.9, "Ga": 24.8}, "the perfect crystal": "CuAl2 (θ phase), I4/mcm (140)", "series": ["The residual resistivity of CuAl2 (θ phase) with Ga on sites of Al", "The residual resistivity of CuAl2 (θ phase) with defects, about 25 for each 100 of all the crystal's sites", "The residual resistivity of aluminides with Ga on sites of Al, about 25 for each 100 of all the crystal's sites"], "method": "The Kubo–Greenwood formula, summed by our own script on the levels and velocities of plane-wave PAW DFT in VASP 6.6.1, in r²SCAN, PBEsol and LDA, all on structures that PBEsol relaxed at 400 eV on 2×2×2 k-points. Each method has one self-consistent run on each cell, on 8 other inequivalent k-points, at 400 eV, with a Gaussian smearing of 0.1 eV and the PBE PAW datasets Al, Cu and Ga. The runs have no spin, and no moments were tried. A periodic cell conducts perfectly by itself, so each one's conductivity, as a mean over directions, was summed with an added scattering rate η of 0.1 to 0.5 eV (a Lorentzian's half width), and fitted to 1/(ρ + aη) + cη. The result is the cells' mean ρ, and the extrapolation is our own. The atoms are at rest, so it leaves out phonons, as well as grain boundaries, surfaces, spin–orbit coupling and localisation beyond the cell.", "structures found by": "Three supercells of different shapes each had 70 Cu and 140 Al sites. In each, 52 random Al atoms were replaced by Ga. Each cell was shaken and relaxed on the learned potential PET-MAD, and PBEsol then relaxed its atoms and its cell. The disorder is frozen in, and wasn't annealed. We didn't calculate whether the crystal would hold so much, or would hold it in this form, so a real film may instead have other defects, clusters or a second phase.", "our tests": "We compared about 680 of our results with about 3 defects for each 100 sites, in PBEsol, with the dilute limit by another method and program, which they needn't match exactly. In hosts with ample carriers, about 530 defects with no spin gave a median of 0.99 times that limit, with four fifths between 0.78 and 1.22 times, and all between 0.3 and 2.5. Another 70 weak scatterers, whose limit is under 5 µΩ·cm, gave 0.8 to 2.3 times, and 34 that were run with spin 0.2 to 1.9. In semimetals and other hosts with few carriers, 46 gave 0.1 to 3.3 times. That leaves out the cases that we call unresolved and ten whose guests lay in another place, and no larger amount was compared. The functionals share these errors, so their spread is no bound on them.", "lab check": "This method narrowly passed its lab check on crystals. r²SCAN (or PBEsol, for three with moments) was off by a factor of 1.32 on average, where our limit for passing is 1.35, against the measured residual resistivities of 21 crystals with 2 to 26% of vacancies or solutes. It gave 0.6 to 1.3 times the measured value, but 3.5 times for one nitride whose perfect crystal is unstable. It put in the right order all ten pairs that differ only in amount, and whose measured values differ by over 20%. None had interstitials or exchanged atoms, and none was of NiAl, TiN, Ru, Mo, Rh or Ir.", "doubts": ["The perfect crystal should give zero, but gives 0.77 µΩ·cm in r²SCAN, 0.72 µΩ·cm in PBEsol and 0.66 µΩ·cm in LDA, as the fit can take low transitions between a crystal's own bands for scattering. This value may be too high by about as much."], "the methods' range, as % of their mean": 19, "each element's rough share of the states at the Fermi level within the atoms' spheres, in r²SCAN, %": {"Cu": 43, "Al": 22, "Ga": 35}, "the first cell": {"vectors, Å": [[-12.009, -6.003, 4.804], [-6.036, 12.029, -4.856], [-3.035, -9.014, -12.101]], "atoms, Å": [["Al", -17.08, -2.0, -9.7], ["Al", -16.01, -6.97, -7.27], ["Al", -14.1, 0.97, -12.13], ["Al", -13.0, -3.94, -9.72], ["Al", -13.05, -2.03, -12.17], ["Al", -14.11, -0.95, -9.74], ["Al", -5.08, -8.07, -9.66], ["Al", -10.0, -0.95, -12.12], ["Al", -11.07, 2.03, -12.12], ["Al", -14.07, -5.04, -7.25], ["Al", -12.99, -9.97, -4.9], ["Al", -13.02, -8.04, -7.29], ["Al", -14.09, -6.95, -4.89], ["Al", -10.01, -5.05, -9.72], ["Al", -8.09, 0.97, -12.11], ["Al", -6.99, -3.96, -9.68], ["Al", -13.02, 2.04, -9.72], ["Al", -6.95, -8.08, -7.25], ["Al", -5.06, -2.04, -9.66], ["Al", -10.04, 5.03, -12.11], ["Al", -5.06, -3.97, -7.28], ["Al", -16.01, 0.96, -9.74], ["Al", -14.08, 0.97, -7.31], ["Al", -13.0, -2.03, -7.3], ["Al", -14.08, -0.93, -4.88], ["Al", -11.11, 3.95, -9.69], ["Al", -10.0, -0.95, -7.29], ["Al", -10.0, 0.95, -9.71], ["Al", -11.1, 2.04, -7.3], ["Al", -2.08, -5.07, -7.24], ["Al", -6.99, 2.07, -9.69], ["Al", -19.02, -2.02, -7.3], ["Al", -11.07, -2.03, -4.86], ["Al", -9.96, -6.93, -2.44], ["Al", -9.96, -5.06, -4.85], ["Al", -11.06, -3.97, -2.47], ["Al", -8.08, 0.95, -7.26], ["Al", -6.98, -3.96, -4.86], ["Al", -7.0, -2.03, -7.31], ["Al", -8.08, -0.96, -4.87], ["Al", -17.07, -2.0, -4.9], ["Al", -16.02, -5.02, -4.93], ["Al", -5.11, 2.09, -7.3], ["Al", -10.03, 5.04, -7.28], ["Al", -3.96, -5.06, -4.84], ["Al", -5.06, -3.96, -2.4], ["Al", -18.99, 2.09, -4.88], ["Al", -15.99, 0.99, -4.88], ["Al", -8.05, -5.02, -2.43], ["Al", -13.03, 2.03, -4.91], ["Al", -13.02, 3.97, -7.31], ["Al", -14.13, 5.08, -4.9], ["Al", -14.09, 0.96, -2.46], ["Al", -12.99, -3.94, -0.07], ["Al", -12.99, -2.04, -2.46], ["Al", -14.08, -0.94, -0.04], ["Al", -9.98, -0.95, -2.46], ["Al", -9.99, 0.94, -4.88], ["Al", -8.11, 6.96, -7.27], ["Al", -8.11, 5.09, -4.87], ["Al", -15.99, 5.09, -2.48], ["Al", -10.0, -5.02, -0.04], ["Al", -8.05, 0.96, -2.47], ["Al", -6.99, -3.95, -0.03], ["Al", -6.99, -2.04, -2.44], ["Al", -8.04, -0.96, -0.04], ["Al", -5.06, 2.05, -2.44], ["Al", -2.06, 0.97, -2.41], ["Al", -6.99, 8.06, -4.85], ["Al", -5.07, -2.04, -0.02], ["Al", -9.99, 5.06, -2.47], ["Al", -14.11, -5.05, -12.14], ["Al", -8.06, 6.97, -2.44], ["Al", -7.02, 3.99, -2.44], ["Al", -17.06, 4.0, -0.02], ["Al", -8.1, -0.94, -14.52], ["Al", -16.02, -0.94, -12.14], ["Al", -9.98, -11.07, -9.71], ["Al", -11.07, -9.99, -7.28], ["Al", -3.94, 0.94, 0.0], ["Al", -17.12, -8.07, -9.71], ["Al", -3.99, -6.96, -12.09], ["Al", -12.98, -2.05, 2.4], ["Al", -5.07, -3.98, -12.06], ["Al", -14.07, -11.04, -7.29], ["Al", -19.01, -3.92, -9.71], ["Al", -19.05, -2.01, -12.14], ["Al", -20.12, -0.94, -9.72], ["Cu", -18.07, -6.01, -8.5], ["Cu", -6.05, 0.01, -10.89], ["Cu", -15.06, -3.0, -10.93], ["Cu", -15.03, -3.0, -8.51], ["Cu", -12.05, 0.0, -13.35], ["Cu", -12.06, 0.0, -10.94], ["Cu", -15.04, -9.0, -6.08], ["Cu", -15.01, -9.01, -3.66], ["Cu", -12.05, -5.99, -8.5], ["Cu", -12.02, -6.01, -6.08], ["Cu", -9.05, -3.03, -10.91], ["Cu", -9.04, -3.01, -8.51], ["Cu", -9.01, -9.01, -6.08], ["Cu", -15.07, 3.01, -8.52], ["Cu", -6.04, -6.03, -8.47], ["Cu", -6.0, -6.01, -6.05], ["Cu", -18.08, 0.02, -8.51], ["Cu", -18.05, 0.03, -6.08], ["Cu", -15.03, -2.98, -6.09], ["Cu", -15.06, -3.0, -3.68], ["Cu", -12.05, 0.0, -8.52], ["Cu", -12.04, -0.01, -6.09], ["Cu", -9.04, 3.0, -10.9], ["Cu", -9.06, 2.99, -8.49], ["Cu", -12.01, -6.03, -3.67], ["Cu", -12.04, -5.99, -1.25], ["Cu", -9.03, -3.0, -6.08], ["Cu", -9.02, -3.01, -3.66], ["Cu", -6.04, 0.03, -8.48], ["Cu", -6.02, 0.0, -6.07], ["Cu", -6.0, -6.0, -3.63], ["Cu", -12.08, 6.02, -6.08], ["Cu", -3.01, -3.01, -6.04], ["Cu", -3.0, -3.02, -3.62], ["Cu", -6.03, 6.05, -8.48], ["Cu", -6.06, 6.0, -6.06], ["Cu", -15.05, 3.02, -6.1], ["Cu", -15.03, 3.02, -3.66], ["Cu", -15.06, -2.99, -1.26], ["Cu", -3.01, 3.0, -3.64], ["Cu", -12.04, 0.0, -3.66], ["Cu", -12.05, 0.01, -1.24], ["Cu", -9.05, 3.01, -6.08], ["Cu", -9.04, 3.02, -3.67], ["Cu", -12.04, -5.98, 1.17], ["Cu", -12.0, -6.01, 3.6], ["Cu", -9.04, -2.99, -1.23], ["Cu", -9.02, -2.97, 1.18], ["Cu", -6.02, -0.01, -3.66], ["Cu", -6.01, 0.01, -1.23], ["Cu", -9.04, 9.03, -6.06], ["Cu", -9.04, 9.04, -3.66], ["Cu", -15.03, 3.04, -1.24], ["Cu", -18.07, -5.99, -10.91], ["Cu", -12.06, 6.0, -3.67], ["Cu", -12.05, 5.99, -1.26], ["Cu", -12.03, 0.0, 1.18], ["Cu", -15.07, -9.01, -8.5], ["Cu", -9.04, 3.01, -1.25], ["Cu", -12.06, -6.01, -10.92], ["Cu", -6.04, 6.02, -3.64], ["Cu", -9.05, -2.99, -13.33], ["Cu", -12.02, -12.02, -8.5], ["Cu", -12.04, -12.02, -6.08], ["Cu", -9.05, -9.01, -10.91], ["Cu", -9.04, -9.02, -8.48], ["Cu", -3.01, 2.99, -1.21], ["Cu", -6.04, -6.02, -10.89], ["Cu", -9.06, 3.03, -15.74], ["Cu", -9.05, 3.02, -13.32], ["Ga", -16.01, -5.04, -9.68], ["Ga", -17.13, -3.91, -7.3], ["Ga", -9.98, 0.94, -14.54], ["Ga", -11.12, -2.06, -9.72], ["Ga", -9.96, -6.92, -7.29], ["Ga", -11.11, -3.92, -7.28], ["Ga", -6.96, -2.08, -12.08], ["Ga", -8.12, -0.93, -9.69], ["Ga", -8.07, -5.04, -7.27], ["Ga", -8.07, -6.95, -4.82], ["Ga", -3.96, -5.08, -9.67], ["Ga", -11.1, -8.09, -4.91], ["Ga", -15.97, -0.9, -7.31], ["Ga", -17.11, 2.07, -7.31], ["Ga", -12.95, -3.92, -4.86], ["Ga", -8.12, 5.09, -9.7], ["Ga", -3.97, -0.94, -7.29], ["Ga", -5.11, -2.11, -4.85], ["Ga", -14.1, -5.06, -2.5], ["Ga", -12.94, -8.1, -2.46], ["Ga", -2.08, -0.94, -4.83], ["Ga", -17.08, 4.0, -4.88], ["Ga", -15.97, -0.92, -2.49], ["Ga", -17.1, 2.08, -2.44], ["Ga", -11.14, 3.92, -4.91], ["Ga", -11.08, 2.05, -2.47], ["Ga", -6.99, 2.06, -4.86], ["Ga", -7.0, 3.98, -7.32], ["Ga", -11.11, -2.06, -0.06], ["Ga", -11.1, -3.93, 2.41], ["Ga", -5.11, 3.93, -4.83], ["Ga", -3.96, -0.94, -2.42], ["Ga", -3.96, 0.94, -4.85], ["Ga", -6.96, 9.95, -7.25], ["Ga", -2.05, -0.93, 0.01], ["Ga", -14.11, 6.97, -2.49], ["Ga", -12.98, 2.07, -0.02], ["Ga", -12.97, 3.93, -2.47], ["Ga", -17.17, -3.89, -12.1], ["Ga", -9.99, 6.97, -4.86], ["Ga", -11.11, 8.08, -2.46], ["Ga", -13.0, -9.94, -9.7], ["Ga", -9.95, 0.92, -0.06], ["Ga", -14.14, -6.91, -9.69], ["Ga", -6.97, 2.07, -0.06], ["Ga", -11.17, -3.91, -12.15], ["Ga", -3.95, 5.06, -2.42], ["Ga", -15.98, 0.97, -0.03], ["Ga", -11.11, -8.08, -9.69], ["Ga", -8.11, -5.08, -12.13], ["Ga", -6.98, -9.95, -9.67], ["Ga", -8.1, -6.95, -9.68]]}, "run_times": ["relaxations with the learned potential PET-MAD, and not DFT, 4 runs (210 atoms): 17 to 43 s each on 4 vCPUs (AMD EPYC, Intel Xeon).", "PBEsol relaxation, in VASP, 4 runs (210 atoms): 405 to 1,924 s each on 32 vCPUs (AMD EPYC, Intel Xeon).", "r²SCAN single point with optical matrix elements, in VASP, 6 runs (210 atoms): 1,344 to 3,860 s each on 32 vCPUs (AMD EPYC, Intel Xeon).", "PBEsol single point with optical matrix elements, in VASP, 6 runs (210 atoms): 1,406 to 3,823 s each on 32 vCPUs (AMD EPYC, Intel Xeon).", "LDA single point with optical matrix elements, in VASP, 6 runs (210 atoms): 1,351 to 1,934 s each on 32 vCPUs (AMD EPYC)."]}